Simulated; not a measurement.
{"series": "F between the atoms in GaN, at each charge, as a scatterer of heat", "what_changes": "the charge", "about": "These values are gathered from the members' own records, and the series may have further members that aren't given here. A pair of members is compared in the methods that have both. The methods disagree on it if two put it in opposite orders, each by more than any stated margin, and it's otherwise too close to tell if one is within that margin. Signs are counted likewise. A percentage is null where the mean size is within the margin. Agreement between methods doesn't show that they're right.", "quantities": [{"quantity": "the thermal resistivity that 1e20 defects per cm³ add at 300 K, in m K/kW", "methods_and_checks": ["Each value is from VASP's force constants in that method, our T-matrix for one defect, and phono3py's Boltzmann equation, with our own sum over the three lowest branches. HSE06 and PBEsol take part of their force constants from r²SCAN, so the three aren't independent. Scattering by free carriers is left out, and for dopants that give them the measured added resistivity is typically four times r²SCAN's. For other impurities r²SCAN's is typically off by a factor of 1.6, either way. Both missed our pass mark of 1.5. Defects nearly always lower the conductivity, so the tally of signs says little here."], "members": [{"member": "a charge of +1", "note": "It's rough in r²SCAN, for a reason that its own record gives.", "r²SCAN": 5.27}, {"member": "a charge of −1", "r²SCAN": 2.05, "HSE06": 1.88, "PBEsol": 2.09}]}, {"quantity": "the fall in the conductivity, as a mean over directions, at 300 K with 1e20 defects per cm³, in per cent", "methods_and_checks": ["Each value is from VASP's force constants in that method, our T-matrix for one defect, and phono3py's Boltzmann equation, with our own sum over the three lowest branches. HSE06 and PBEsol take part of their force constants from r²SCAN, so the three aren't independent. Scattering by free carriers is left out, and for dopants that give them the measured added resistivity is typically four times r²SCAN's. For other impurities r²SCAN's is typically off by a factor of 1.6, either way. Both missed our pass mark of 1.5. Defects nearly always lower the conductivity, so the tally of signs says little here."], "members": [{"member": "a charge of +1", "note": "It's rough in r²SCAN, for a reason that its own record gives.", "r²SCAN": 55.5}, {"member": "a charge of −1", "r²SCAN": 32.7, "HSE06": 30.6, "PBEsol": 31.6}]}]}